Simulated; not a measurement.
{"formula": "ZnNiTe", "space_group": "R3m", "property": "plasma frequency and Fermi velocity", "method": {"name": "r²SCAN+rVV10", "program": "The DFT code and BoltzTraP2 26.3.1", "known_error": "In our tests on 28 metals, its plasma frequencies missed the measured ones by 13% in the median and were mostly too high, most of all in the magnets Fe and FeSn, at 1.7 and 2.6 times the measured."}, "notes": ["BoltzTraP2 interpolated the bands from 213 irreducible k-points. The sums over the Fermi surface are at 300 K, without spin–orbit coupling. The plasma frequency is Drude's, unscreened. All electrons are taken to have one mean free path λ, which isn't calculated. Correlations that make electrons heavier are left out."], "values": {"plasma_frequency_eV": 3.75, "rms_fermi_velocity_1e5_m_per_s": 4.33, "resistivity_times_mean_free_path_1e-16_ohm_m2": 15.9, "lowest_plasma_frequency_eV": 1.42, "highest_plasma_frequency_eV": 4.48, "resistivity_times_mean_free_path_along_best_axis_1e-16_ohm_m2": 11.3, "resistivity_times_mean_free_path_along_worst_axis_1e-16_ohm_m2": 83.3}, "structure": {"cell": {"a": 4.043, "c": 24.658}, "sites": [["Zn", "3a", 0, 0, 0], ["Zn", "3a", 0, 0, 0.2701], ["Ni", "3a", 0, 0, 0.372], ["Ni", "3a", 0, 0, 0.6487], ["Te", "3a", 0, 0, 0.5471], ["Te", "3a", 0, 0, 0.7499]], "relaxed_in": "r²SCAN+rVV10", "starting_structure": "a calculated one from the Alexandria database"}, "ground_state": {"method": "r²SCAN+rVV10", "program": "dft", "energy_above_hull_meV_per_atom": 73, "magnetic_order": "none"}, "notes_on_the_results": {"notes": ["The plasma frequency is 4.48 eV in the ab plane and 1.42 along c, with a root mean square of 3.75. On their own k-mesh, these sums have 0.56 states per eV and atom at the Fermi level.", "The resistivity times λ is 11.3 × 10⁻¹⁶ Ω m² in the ab plane and 83.3 along c, with a harmonic mean of 15.9."]}, "run_times": {"this_property": ["r²SCAN+rVV10 single point with band energies (6 atoms, 400 k-points, bands at 80 k-points): 25 s on 4 vCPUs (Intel Xeon).", "r²SCAN+rVV10 single point with band energies, 2 runs (6 atoms, 400 k-points): 10 s (bands at 213 k-points) and 16 s (bands at 320 k-points) on 16 vCPUs (AMD EPYC).", "BoltzTraP2, band interpolation and Boltzmann transport, 2 runs (6 atoms, 5 bands): 5 s (80 irreducible k-points) and 5 s (213 irreducible k-points) on 4 vCPUs (AMD EPYC).", "Together these used 9.3 vCPU-minutes."]}}